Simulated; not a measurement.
{"formula": "MgVP2O7", "space_group": "P-1", "property": "relaxed structure and formation energy", "method": {"name": "r²SCAN+U (U = 1 eV on V)", "program": "dft", "known_error": "On oxides and halides with a U in our tests, it missed measured formation enthalpies by 0.03 eV per atom and volumes by 1% on average. Its competing phases and elements may have used any of our builds. Put on one zero, their energies agreed within 0.13 meV per atom in nine of ten, but about one magnetic run in fifty ended in another state."}, "notes": ["A learned potential took the relaxation's first steps, and DFT finished it. No distortion of lower symmetry was looked for, except any that an order of spins or orbitals brings, so the crystal may be unstable against one.", "The hull is built from a list of measured and predicted phases of these elements, in the same method. Most of those were relaxed by a learned potential and then loosely by DFT, which in a few left the potential's cell as it was.", "The energies of the metals with a U, and of O₂, F₂ and Cl₂, each have a shift that is fitted to measured formation enthalpies.", "A label such as P1 counts that element's sites, in the structure's order.", "The formation energy is relative to hcp Mg, V's fitted energy, black P (measured enthalpies usually start from red P or else from white P, which lies higher) and O₂'s fitted energy.", "The relaxed crystal is itself among the listed phases, one from the Materials Project.", "In our tests on oxides, the gap in r²SCAN with a U missed measured ones by 0.5 eV on average, and was about as often too wide as too narrow.", "r²SCAN+U can choose the wrong magnetic order, or give one to a crystal that really has none."], "caution": "Some of these results are doubtful; see the notes after them.", "values": {"formation_energy_eV_per_atom": -2.63, "energy_above_hull_meV_per_atom": 47, "band_gap_eV": 2.59, "gap_is_direct": false, "least_direct_gap_eV": 2.65, "density_g_per_cm3": 3.41, "volume_Å3_per_atom": 11.03, "magnetic_order": "ferromagnetic", "kind_of_order_is_decided_in_this_method": false, "net_moment_μB_per_formula_unit": 3.0, "dimensions_of_bonding": 3, "is_polar": false, "nearest_neighbours_Å": {"P–O": 1.5, "V–O": 2.04, "Mg–O": 2.07}, "neighbours": {"Mg": "7 O (5 at 2.07 to 2.22 and 2 at 2.83 to 2.90 Å) [1 more O at 3.26 Å]", "V": "6 O at 2.04 to 2.40 Å [VO₆ octahedron, uneven bonds, angles 75 to 110°; 1 more O at 2.96 Å]", "P1 and P2": "4 O at 1.50 to 1.62 Å", "O1": "2 P at 1.58 and 1.62 Å (133° apart)", "O2": "1 P at 1.52 Å and 2 Mg at 2.07 and 2.11 Å", "O3, O4 and O6": "1 P at 1.53 Å, 1 Mg at 2.07 to 2.22 Å and 1 V at 2.18 to 2.40 Å", "O5": "1 P at 1.50 Å, 1 V at 2.04 Å (P–O–V 140°) and 1 Mg at 2.83 Å", "O7": "1 P at 1.52 Å and 2 V at 2.10 and 2.14 Å"}, "shortest_distances_of_other_pairs_Å": {"Mg–P": 3.14, "Mg–Mg": 3.24, "V–V": 3.38, "Mg–V": 3.54}, "lowest_mixture_of_other_formulas": [{"formula": "Mg3V4(PO4)6", "space_group": "P-1", "share_of_atoms": 0.673, "formation_energy_eV_per_atom": -2.71, "structure_is_from": "the Materials Project"}, {"formula": "Mg2P2O7", "space_group": "P2_1/c", "share_of_atoms": 0.2, "formation_energy_eV_per_atom": -2.866, "structure_is_from": "the Materials Project"}, {"formula": "VPO4", "space_group": "Cmcm", "share_of_atoms": 0.109, "formation_energy_eV_per_atom": -2.574, "structure_is_from": "the Materials Project"}, {"formula": "P", "share_of_atoms": 0.018}], "energy_above_that_mixture_meV_per_atom": 47}, "structure": {"cell": {"a": 6.389, "b": 6.489, "c": 6.593, "alpha": 82.26, "beta": 64.42, "gamma": 80.69}, "sites": [["Mg", "2i", 0.2045, 0.1483, 0.3583], ["V", "2i", 0.3886, 0.3323, 0.7288], ["P", "2i", 0.1397, 0.6219, 0.194], ["P", "2i", 0.2678, 0.8409, 0.7448], ["O", "2i", 0.0966, 0.7608, 0.9889], ["O", "2i", 0.1031, 0.9359, 0.6372], ["O", "2i", 0.1083, 0.357, 0.6191], ["O", "2i", 0.2268, 0.3979, 0.1204], ["O", "2i", 0.3059, 0.7312, 0.234], ["O", "2i", 0.425, 0.9909, 0.7539], ["O", "2i", 0.4275, 0.6508, 0.6311]], "relaxed_in": "r²SCAN+U (U = 1 eV on V)", "before_relaxation": {"source": "a calculated one from the Materials Project", "space_group": "P-1", "cell": {"a": 6.464, "b": 6.595, "c": 6.709, "alpha": 81.66, "beta": 64.6, "gamma": 80.65}, "sites": [["Mg", "2i", 0.2, 0.1542, 0.3649], ["V", "2i", 0.3892, 0.3312, 0.7293], ["P", "2i", 0.1413, 0.6221, 0.1913], ["P", "2i", 0.2703, 0.8396, 0.7424], ["O", "2i", 0.0994, 0.758, 0.9847], ["O", "2i", 0.1051, 0.9342, 0.6355], ["O", "2i", 0.1057, 0.3557, 0.6247], ["O", "2i", 0.2256, 0.3986, 0.1237], ["O", "2i", 0.3058, 0.7308, 0.2315], ["O", "2i", 0.4262, 0.9889, 0.7516], ["O", "2i", 0.4287, 0.6512, 0.6309]]}}, "notes_on_the_results": {"notes": ["Through its 7 O, Mg shares edges with 1 Mg, 2 V and 1 P, and corners with 2 V and 5 P. Through its 6 O, V shares edges with 2 Mg and 1 V, and corners with 2 Mg and 6 P. Through its 4 O, P1 shares corners with 3 Mg, 3 V and 1 P (P–O–P 133°). Through its 4 O, P2 shares an edge with 1 Mg, and corners with 2 Mg, 3 V and 1 P (P–O–P 133°).", "Another structure of this formula, one from the Materials Project in space group P2_1/c, lies 37 meV per atom below the crystal. That structure has a formation energy of −2.667 eV per atom and 11.2 Å³ per atom, and is listed with 44 atoms in its primitive cell. On its own mesh of k-points, that structure's gap is 3.2 eV in r²SCAN+U (a full calculation may find another magnetic order, and a gap that differs by about 1 eV).", "The magnetic order is undecided, since the lowest states are too close to rank with confidence.", "The gap depends on the order: in r²SCAN+U and on the same k-points, another state, with opposed spins and no net moment, has a gap that is 0.11 eV wider.", "Occupations of the d shells' natural orbitals, out of 1 for each spin, with U = 1 eV on V: V, majority 0.99 × 3, 0.14, 0.11 and minority 0.12, 0.09, 0.03 × 2, 0.02.", "The band gap is indirect, from the zone-boundary point k = (0.5, 0, 0) to Γ. Both edges of the gap belong to the majority spin. The least direct gap within one spin lies at Γ. Here k is in the reciprocal axes of the conventional cell."]}, "run_times": {"relaxation_and_ground_state": ["The learned potential PET-OMat, first guess at the structure, which DFT may not use (22 atoms): 11 s on 4 vCPUs (AMD EPYC).", "r²SCAN+U single point, 23 runs (spin-polarised): from 9 s (22 atoms, 48 k-points, light settings) to 42 s (44 atoms, 96 k-points) on 16 vCPUs (AMD EPYC), summing to 6.0 min.", "r²SCAN+U single point (22 atoms, 48 k-points, light settings): 15 s on 4 vCPUs (AMD EPYC).", "r²SCAN+U relaxation (22 atoms, 48 k-points, spin-polarised, 7 steps): 21 s on 16 vCPUs (AMD EPYC).", "r²SCAN+U single point with band energies, 2 runs (22 atoms, 192 k-points, spin-polarised): 31 s (bands at 29 k-points) and 34 s (bands at 156 k-points) on 16 vCPUs (AMD EPYC).", "Together these used 2.0 vCPU-hours."]}}